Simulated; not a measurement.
{"formula": "ZrGeSe3S", "space_group": "Cmc2_1", "property": "phonon spectrum", "method": {"name": "harmonic phonons by finite displacements in r²SCAN+rVV10", "program": "The DFT code for the forces and phonopy 4.13 for the interpolation, with our own scripts for the force constants and sums", "known_error": "In our tests of r²SCAN on insulators without moments, the highest optical frequency at Γ, without any longitudinal shift, was typically 1.3% from the measured one (91 crystals) and the entropy at 298 K 1.2% (62), with nine in ten within about 6 and 4%, but one soft polar mode was 30% too low."}, "notes": ["The force constants are from frozen waves at 6 distinct wavevectors, on a superlattice that is at least 7 Å across.", "The LO–TO splitting is from Born charges and ε∞ found by perturbation theory with r²SCAN.", "The optical frequencies at Γ are without the shift of the longitudinal modes.", "The sums over the modes are given whether or not the crystal survives to each temperature, and leave out anharmonicity and thermal expansion.", "An instability between the calculated wavevectors could be missed, as could a weak one to a uniform strain.", "The Debye temperature is that of a Debye spectrum with the same mean frequency, and can lie far from the usual one, which rests on the sound waves.", "The dispersion's lines are in the reciprocal axes of the conventional cell, and run from Γ up to the wave that doubles the primitive cell. A point with * is interpolated, which is least sure for the lowest branches, and can make a real mode imaginary. At ζ = 0 the longitudinal modes have their shift for that direction. On a superlattice under 10 Å across, a low mode with * can be off by half or more, as one was in our test of HfVGe.", "Wavevectors q are in the reciprocal axes of the conventional cell. After ≡ comes the shortest equivalent one."], "caution": "Some of these results are doubtful; see the notes after them.", "structure": {"cell": {"a": 3.7, "b": 14.892, "c": 10.46}, "sites": [["Zr", "4a", 0, 0.1506, 0], ["Ge", "4a", 0, 0.2769, 0.2042], ["Se", "4a", 0, 0.1158, 0.7324], ["Se", "4a", 0, 0.2228, 0.4255], ["Se", "4a", 0, 0.4842, 0.4804], ["S", "4a", 0, 0.4042, 0.6603]], "relaxed_in": "r²SCAN+rVV10", "starting_structure": "a calculated one from the Open Quantum Materials Database"}, "values": {"has_imaginary_modes": false, "highest_frequency_cm-1": 418, "optical_frequencies_at_gamma_cm-1": [45, 56, 72, 74, 79, 93, 96, 109, 116, 118, 122, 133, 135, 135, 142, 149, 153, 189, 190, 210, 211, 223, 226, 227, 228, 234, 262, 264, 267, 283, 290, 413, 417], "highest_longitudinal_frequency_at_gamma_cm-1": 418, "frequencies_at_zone_boundary_cm-1": {"q = (0, 0, 1/2)": [26, 26, 35, 35, 58, 58, 82, 82, 89, 89, 113, 113, 119, 119, 134, 134, 139, 139, 152, 152, 192, 192, 211, 211, 227, 227, 227, 227, 254, 254, 267, 267, 287, 287, 417, 417], "q = (1, 0, 0) ≡ (0, 1, 0)": [27, 29, 40, 52, 53, 65, 67, 82, 91, 91, 107, 116, 122, 124, 132, 133, 135, 145, 150, 152, 188, 191, 210, 212, 222, 227, 227, 229, 234, 262, 264, 271, 283, 290, 413, 416], "q = (1, 0, 1/2) ≡ (0, 1, 1/2)": [31, 31, 41, 41, 65, 65, 79, 79, 88, 88, 111, 111, 119, 119, 133, 133, 141, 141, 150, 150, 191, 191, 211, 211, 224, 224, 227, 227, 252, 252, 268, 268, 287, 287, 415, 415], "q = (1/2, 1/2, 1/2)": [73, 73, 87, 87, 100, 100, 105, 105, 122, 122, 138, 138, 140, 140, 150, 150, 156, 156, 186, 186, 197, 197, 207, 207, 225, 225, 235, 235, 247, 247, 254, 254, 267, 267, 408, 408], "q = (1/2, 1/2, 0)": [77, 78, 82, 83, 97, 97, 109, 110, 122, 122, 133, 133, 142, 144, 150, 152, 156, 156, 186, 187, 196, 198, 206, 207, 223, 226, 235, 237, 247, 248, 253, 254, 266, 267, 407, 409]}, "dispersion_cm-1": {"(ζ, 0, 0)": {"ζ = 0": [0, 0, 0, 45, 56, 72, 73, 79, 95, 96, 109, 116, 118, 123, 135, 135, 139, 142, 149, 153, 189, 190, 211, 213, 223, 226, 228, 234, 263, 263, 264, 267, 283, 290, 413, 417], "ζ = 1/2*": [77, 78, 83, 83, 96, 98, 108, 110, 121, 124, 132, 134, 142, 144, 150, 152, 156, 156, 186, 187, 196, 198, 206, 207, 223, 226, 235, 236, 247, 248, 254, 254, 266, 267, 407, 409], "ζ = 1": [27, 29, 40, 52, 53, 65, 67, 82, 91, 91, 107, 116, 122, 124, 132, 133, 135, 145, 150, 152, 188, 191, 210, 212, 222, 227, 227, 229, 234, 262, 264, 271, 283, 290, 413, 416]}, "(0, ζ, 0)": {"ζ = 0": [0, 0, 0, 45, 56, 72, 73, 79, 93, 96, 109, 116, 118, 122, 133, 135, 136, 142, 149, 153, 189, 190, 210, 211, 224, 226, 227, 228, 234, 263, 264, 270, 284, 290, 413, 418], "ζ = 1/2*": [18, 20, 27, 49, 55, 69, 70, 81, 92, 93, 107, 116, 121, 122, 132, 134, 135, 143, 150, 152, 188, 191, 210, 211, 223, 226, 227, 229, 234, 262, 264, 271, 283, 290, 413, 417], "ζ = 1": [27, 29, 40, 52, 53, 65, 67, 82, 91, 91, 107, 116, 122, 124, 132, 133, 135, 145, 150, 152, 188, 191, 210, 212, 222, 227, 227, 229, 234, 262, 264, 271, 283, 290, 413, 416]}, "(0, 0, ζ)": {"ζ = 0": [0, 0, 0, 45, 56, 72, 74, 79, 93, 96, 109, 116, 118, 122, 133, 135, 135, 142, 150, 153, 189, 194, 210, 211, 223, 226, 227, 232, 246, 263, 267, 267, 283, 290, 416, 417], "ζ = 1/4*": [13, 18, 27, 43, 50, 69, 76, 83, 91, 92, 110, 116, 117, 121, 133, 135, 137, 141, 150, 153, 190, 194, 210, 211, 224, 226, 227, 230, 249, 260, 267, 267, 284, 290, 416, 417], "ζ = 1/2": [26, 26, 35, 35, 58, 58, 82, 82, 89, 89, 113, 113, 119, 119, 134, 134, 139, 139, 152, 152, 192, 192, 211, 211, 227, 227, 227, 227, 254, 254, 267, 267, 287, 287, 417, 417]}}, "density_of_states": {"bin_width_cm-1": 25, "percent_of_modes": [0, 3, 8, 10, 11, 15, 6, 9, 9, 12, 10, 2, 0, 0, 0, 0, 6]}, "mean_frequency_cm-1": 177, "mean_frequency_by_element_cm-1": {"Zr": 189, "Ge": 176, "Se": 150, "S": 246}, "debye_temperature_of_the_mean_frequency_K": 339, "widest_gap_cm-1": 117, "branch_groups": [{"branches": 22, "range_cm-1": [0, 198], "kinetic_energy_percent": {"Se": 64, "Ge": 13, "Zr": 13, "S": 11}}, {"branches": 12, "range_cm-1": [206, 290], "kinetic_energy_percent": {"Se": 29, "Zr": 27, "Ge": 26, "S": 18}}, {"branches": 2, "range_cm-1": [407, 418], "kinetic_energy_percent": {"S": 75, "Se": 23}}], "zero_point_energy_meV_per_atom": 32.9, "vibrational_free_energy_meV_per_atom": {"50 K": 32, "100 K": 28, "200 K": 9, "298 K": -20, "600 K": -153, "1000 K": -389}, "vibrational_entropy_J_per_K_mol_atoms": {"50 K": 3.7, "100 K": 11.4, "200 K": 24.4, "298 K": 33.3, "600 K": 50.1, "1000 K": 62.7}, "isochoric_heat_capacity_J_per_K_mol_atoms": {"50 K": 7.1, "100 K": 15.3, "200 K": 21.4, "298 K": 23.2, "600 K": 24.5, "1000 K": 24.8}, "isochoric_specific_heat_at_298_K_J_per_g_K": 0.322, "mean_on_site_force_constant_N_per_m": {"Zr": 223, "Ge": 158, "Se": 129, "S": 137}, "rms_displacement_along_one_axis_at_298_K_Å": {"Zr": 0.089, "Ge": 0.1, "Se": 0.103, "S": 0.112}, "rms_displacement_along_one_axis_at_0_K_Å": {"Zr": 0.037, "Ge": 0.042, "Se": 0.043, "S": 0.054}, "rms_displacement_by_axis_at_298_K_Å": {"Zr": {"a": 0.072, "b": 0.1, "c": 0.091}, "Ge": {"a": 0.09, "b": 0.114, "c": 0.095}, "Se": {"a": 0.092, "b": 0.105, "c": 0.11}, "S": {"a": 0.104, "b": 0.126, "c": 0.103}}}, "ground_state": {"method": "r²SCAN+rVV10", "program": "dft", "energy_above_hull_meV_per_atom": 52, "magnetic_order": "none"}, "notes_on_the_results": {"notes": ["The zone's boundary is listed only where a wave doubles the cell. The softest mode there has 56% of its kinetic energy on Se, 18% on Zr, 15% on Ge and 10% on S, and moves the atoms mostly along b.", "The displacements are rough, since they rest on long waves that slide layers, chains or molecules past one another.", "The remaining notes are on the crystal's structure and ground state.", "At its size, the gap in r²SCAN+rVV10 is typically 20 to 40% too narrow, by our tests, and can be under half the real one."]}, "run_times": {"this_property": ["r²SCAN+rVV10 single point (12 atoms, 192 k-points): 58 s on 4 vCPUs (Intel Xeon).", "r²SCAN+rVV10 single point, 96 runs: from 12 s (12 atoms, 192 k-points) to 3.1 min (24 atoms, 96 k-points) on 16 vCPUs, summing to 77 min.", "r²SCAN DFPT permittivity and Born charges with their ground state (12 atoms, 96 k-points, 324-point k-mesh for the density and further k-points of its own for the field's response): 1.8 min on 16 vCPUs (AMD EPYC).", "phonopy, phonon spectrum and thermal properties from given force constants (12 atoms): 5 s on 4 vCPUs (Intel Xeon).", "phonopy, phonon density of states from given force constants (12 atoms): 2 s on 4 vCPUs (Intel Xeon).", "phonopy, phonon dispersion from given force constants (12 atoms): 1 s on 4 vCPUs (Intel Xeon).", "Together these used 21 vCPU-hours."]}}